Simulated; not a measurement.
{"formula": "CeHoEr2N4", "space_group": "P2/m", "property": "magnetic ground state among collinear orders", "method": {"name": "r²SCAN", "program": "our DFT code", "known_error": "On compounds of Ce, Yb and the actinides in our tests, it told rightly whether a magnet has a net moment or is an antiferromagnet in 29 of 41, and gave moments to 30 of 43 that have no magnetic order. Its competing phases and elements may have used any of our builds. Put on one zero, their energies agreed within 0.13 meV per atom in nine of ten, but about one magnetic run in fifty ended in another state."}, "notes": ["The moments are spins alone, and a site's is that within a sphere whose radius is about 0.4 of its atom's shortest bond.", "The polarisation is averaged over about 0.1 eV.", "Ho and Er are calculated as trivalent, with their 4f electrons held in the core, so those moments and levels are left out. Their PAW files are pslibrary's, regenerated with an added f projector that was set by agreement with VASP.", "r²SCAN leaves the 4f electron of trivalent Ce at the Fermi level, which can make an insulator a metal. A partly filled 4f shell has several states in r²SCAN, and a calculation can end in one that is up to 0.1 eV per atom above the lowest.", "r²SCAN can give a metal moments that are too large, or that the real one lacks, and can choose the wrong order.", "The moment on Ce is the spin alone, without the orbital moment, which opposes the spin and is usually larger."], "caution": "Some of these results are doubtful; see the notes after them.", "structure": {"cell": {"a": 5.985, "b": 3.456, "c": 5.986, "beta": 109.32}, "sites": [["Ce", "1a", 0, 0, 0], ["Ho", "1e", 0.5, 0.5, 0], ["Er", "1f", 0, 0.5, 0.5], ["Er", "1g", 0.5, 0, 0.5], ["N", "2m", 0.2503, 0, 0.7476], ["N", "2n", 0.2548, 0.5, 0.2559]], "relaxed_in": "r²SCAN", "starting_structure": "a calculated one from the Alexandria database"}, "values": {"magnetic_order_without_the_4f_moments_of_Ho_and_Er": "ferromagnetic", "kind_of_order_is_decided_in_this_method": false, "net_moment_without_the_4f_moments_of_Ho_and_Er_μB_per_formula_unit": 0.57, "magnetisation_without_the_4f_moments_of_Ho_and_Er_T": 0.057, "site_moments_without_the_4f_moments_of_Ho_and_Er_μB": {"Ce": 0.46}, "spin_polarisation_at_fermi_level_percent_without_the_4f_moments_of_Ho_and_Er": 70, "list_of_orders": [{"order": "spins opposed in none of the Ce–Ce pairs at 3.46 Å and all at 5.99 Å", "energy_meV_per_magnetic_atom": -2.7}, {"order": "parallel spins", "energy_meV_per_magnetic_atom": 0}, {"order": "spins opposed in none of the Ce–Ce pairs at 3.46 Å and half at 5.99 Å", "energy_meV_per_magnetic_atom": 1.2}, {"order": "spins opposed in half of the Ce–Ce pairs at 3.46 Å and none at 5.99 Å", "energy_meV_per_magnetic_atom": 6.9}, {"order": "spins opposed in all of the Ce–Ce pairs at 3.46 Å and all at 5.99 Å", "energy_meV_per_magnetic_atom": 14.7}]}, "ground_state": {"method": "r²SCAN", "program": "our DFT code", "energy_above_hull_meV_per_atom": 26}, "notes_on_the_results": {"notes": ["By their coarse meshes of k-points, the list's energies can be several meV off.", "The magnetic order is undecided, since the lowest states are too close to rank with confidence. One of them has opposed spins and no net moment, and the values are for another.", "This is the lowest state found from 11 collinear starts. The list's distances and energies, per Ce, are from rougher runs with fewer k-points, on the structure relaxed from parallel spins. With the full k-points, and relaxed only where that promised a gain, the best other state lies 1.1 meV per Ce higher. The list leaves out further states, from +8.5 up."]}}